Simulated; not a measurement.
{"formula": "Cs2RbPuF6", "space_group": "Fm-3m", "property": "relaxed structure and formation energy", "method": {"name": "r²SCAN", "program": "dft", "known_error": "On compounds of Pa to Cm in our tests, with or without rVV10, it missed over 50 measured formation enthalpies by 0.07 to 0.08 eV per atom and 147 volumes by 2.2% on average."}, "notes": ["A learned potential took the relaxation's first steps, and DFT finished it. No distortion of lower symmetry was looked for, except any that an order of spins or orbitals brings, so the crystal may be unstable against one.", "The values with spin–orbit coupling rest on a further run, with no atom moved and the spins started along c. All the others leave it out. With Pa to Cm we haven't tested the coupling's effect on the formation energy against measurement, and it can differ much between functionals and between programs.", "The hull is built from a list of measured and predicted phases of these elements, in the same method. Most of those were relaxed by a learned potential and then loosely by DFT, which in a few left the potential's cell as it was.", "In our tests the cohesive energies of Th to Cm missed by up to 1 eV per atom.", "The density takes Pu's mass number as 244.", "The formation energy is relative to bcc Cs, bcc Rb, distorted δ-Pu (not its usual form, antiferromagnetic in r²SCAN, unlike the real metal) and F₂ molecules.", "Our list of phases has no other structure of this formula, so none was compared.", "A partly filled 5f shell has several states in r²SCAN, and a calculation can end in one that is up to 0.1 eV per atom above the lowest, with another gap and another ranking of the magnetic orders.", "The moments on plutonium are the spins alone, without the orbital moment, which opposes the spin and is usually as large or larger. The real moments on plutonium, and their order, may be quite different, or they may vanish. With five 5f electrons plutonium's real moment is about 1 μB at most, and with six it is zero, so a larger spin here doesn't mean a larger real moment.", "Plutonium has no stable isotope, so this crystal is radioactive.", "With spin–orbit coupling a gap in r²SCAN is usually too narrow, so it needn't be nearer the real one than the gap without.", "r²SCAN can choose the wrong magnetic order, or give one to a crystal that really has none."], "caution": "Some of these results are doubtful; see the notes after them.", "values": {"formation_energy_eV_per_atom": -3.391, "energy_above_hull_meV_per_atom": 35, "cohesive_energy_eV_per_atom": 4.45, "band_gap_eV": 1.46, "gap_is_direct": true, "least_direct_gap_eV": 1.46, "density_g_per_cm3": 4.92, "volume_Å3_per_atom": 23.94, "magnetic_order": "ferromagnetic", "kind_of_order_is_decided_in_this_method": false, "net_moment_μB_per_formula_unit": 5.0, "formation_energy_with_spin_orbit_eV_per_atom": -3.377, "band_gap_with_spin_orbit_eV": 1.05, "dimensions_of_bonding": 3, "is_polar": false, "nearest_neighbours_Å": {"Pu–F": 2.27, "Rb–F": 2.66, "Cs–F": 3.49}, "neighbours": {"Cs": "12 F at 3.49 Å [CsF₁₂ cuboctahedron]", "Rb": "6 F at 2.66 Å [RbF₆ octahedron]", "Pu": "6 F at 2.27 Å [PuF₆ octahedron]", "F": "1 Pu at 2.27 Å, 1 Rb at 2.66 Å and 4 Cs at 3.49 Å"}, "lowest_mixture_of_other_formulas": [{"formula": "Cs2PuF5", "space_group": "Pnma", "share_of_atoms": 0.8, "formation_energy_eV_per_atom": -3.565, "structure_is_from": "Alexandria"}, {"formula": "RbF", "space_group": "Fm-3m", "share_of_atoms": 0.2, "formation_energy_eV_per_atom": -2.87, "structure_is_from": "the Materials Project"}], "energy_above_that_mixture_meV_per_atom": 35}, "structure": {"cell": {"a": 9.857}, "sites": [["Cs", "8c", 0.25, 0.25, 0.25], ["Rb", "4a", 0, 0, 0], ["Pu", "4b", 0.5, 0.5, 0.5], ["F", "24e", 0.2694, 0, 0]], "relaxed_in": "r²SCAN", "before_relaxation": {"source": "a calculated one from the Alexandria database", "space_group": "Fm-3m", "cell": {"a": 9.977}, "sites": [["Cs", "8c", 0.25, 0.25, 0.25], ["Rb", "4a", 0, 0, 0], ["Pu", "4b", 0.5, 0.5, 0.5], ["F", "24e", 0.2709, 0, 0]]}}, "notes_on_the_results": {"notes": ["The lowest orders that were compared lie within 1 meV per magnetic atom of each other, so in this method the crystal would order only below about 10 K, if at all, unless other pairs of spins couple more strongly.", "The magnetic order is undecided, since the lowest states are too close to rank with confidence.", "A distortion to a lower symmetry strains the crystal by up to 0.7% and shifts atoms by up to 0.02 Å, which is averaged out in the structure that is given. Before that averaging, Pu has 6 F (4 at 2.26 and 2 at 2.30 Å).", "The band gap is direct, at L. Both edges of the gap belong to the majority spin. The valence bands are as high at X, to within 0.01 eV. r²SCAN puts the filled 5f levels of plutonium too high and the empty ones too low, so the real gap may be much wider than r²SCAN's, as it was by 1.5 to 2 eV in our tests of three dioxides."]}, "run_times": {"relaxation_and_ground_state": ["The learned potential PET-OMat, first guess at the structure, which DFT may not use (10 atoms): 9 s on 4 vCPUs (Intel Xeon).", "r²SCAN single point, 16 runs (spin-polarised): from 7 s (10 atoms, 5×5×5 k-mesh, light settings) to 28 s (10 atoms, 200 k-points) on 4 vCPUs, summing to 3.9 min.", "r²SCAN single point, 4 runs (20 atoms, spin-polarised): from 24 s (32 k-points, light settings) to 33 s (242 k-points) on 16 vCPUs (Intel Xeon), summing to 1.9 min.", "r²SCAN relaxation, 4 runs (spin-polarised): from 26 s (10 atoms, 75 k-points, 6 steps) to 2.5 min (20 atoms, 108 k-points, 10 steps) on 16 vCPUs (Intel Xeon), summing to 4.4 min.", "r²SCAN single point with band energies, 2 runs (10 atoms, 200 k-points, spin-polarised): 16 s (bands at 35 k-points) and 19 s (bands at 33 k-points) on 16 vCPUs (Intel Xeon).", "r²SCAN single point with band energies (10 atoms, 3×3×3 k-mesh, bands at 13 k-points, spin-polarised): 22 s on 4 vCPUs (Intel Xeon).", "r²SCAN+SOC single point with band energies, 2 runs (10 atoms, 3×3×3 k-mesh): 40 s (bands at 13 k-points) and 72 s (with a search for the band edges over many further k-points) on 16 vCPUs (Intel Xeon).", "Together these used 2.6 vCPU-hours."]}}